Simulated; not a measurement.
{"formula": "CsLiMoO4", "space_group": "F-43m", "property": "large polarons", "method": {"name": "r²SCAN, by Fröhlich's model and Feynman's solution of it, from the band masses, the Born charges and the vibrations at Γ", "program": "dft", "known_error": "In our tests on six simple semiconductors and halides, the electrons' coupling lay within 20% of the value that follows from measurements in five (listed by Devreese, arXiv:cond-mat/0004497) and was half of it in CuCl (whose measured phonon we took from memory), and holes, edges of d or f bands and compounds of Pb, Bi or Po weren't tested."}, "notes": ["Masses are in electron masses, at the polar phonons' energy from each band edge, and α is the Fröhlich coupling. The model leaves out short-range forces, which can trap a carrier whatever its α.", "The remaining notes are on the crystal's structure and ground state.", "A real form can lie above another if it is made at high pressure or temperature. DFT can also misrank two forms, as r²SCAN puts rutile above anatase, and hcp Co above bcc.", "In a wide-gap oxide of Ti, V, Nb, Ta, Mo or W, the gap in r²SCAN is typically 0 to 15% below the measured edge of absorption, by our tests."], "caution": "Some of these results are doubtful; see the notes after them.", "values": {"electron_frohlich_coupling": null, "electron_polaron_binding_meV": null, "electron_polaron_mass_m_e": null, "hole_frohlich_coupling": null, "hole_polaron_binding_meV": null, "hole_polaron_mass_m_e": null, "mean_longitudinal_polar_phonon_meV": null}, "structure": {"cell": {"a": 8.415}, "sites": [["Cs", "4a", 0, 0, 0], ["Li", "4c", 0.25, 0.25, 0.25], ["Mo", "4b", 0.5, 0.5, 0.5], ["O", "16e", 0.379, 0.379, 0.379]], "relaxed_in": "r²SCAN", "starting_structure": "a calculated one from the Materials Project"}, "ground_state": {"method": "r²SCAN", "program": "dft", "energy_above_hull_meV_per_atom": 7, "magnetic_order": "none"}, "notes_on_the_results": {"notes": ["A vibration at Γ is imaginary, at 72i cm⁻¹, so the crystal would distort. That vibration's kinetic energy is 100% O.", "ε∞ is 2.46. What follows is for the undistorted crystal, and leaves out any vibration that stays imaginary with the long wave's own field. By the others, 1/ε∞ − 1/ε₀, as a mean over directions, is 0.277. The longitudinal polar modes that screen most lie between 9 and 117 meV. One mean stands for them only roughly. Of all this, only ε∞ counts as a value.", "Electrons, at X: the conductivity mass is 2.5, and α uses ⟨√m⟩² = 2.6. Summed over the polar modes, α is 12.69, and with a mean phonon of 23 meV the length √(ħ/2mω) is 8.0 Å. The polaron is bound by 457 meV, and its mass is 1100. The polaron's binding and mass are unsure, since so strongly coupled a carrier may well trap itself and hop, which a large polaron's model doesn't describe. None of these numbers for the electrons counts as a value, since the crystal would distort.", "Holes, at L: the conductivity mass is 3.6, and α uses ⟨√m⟩² = 4.7. Summed over the polar modes, α is 17.07, and with a mean phonon of 23 meV the length √(ħ/2mω) is 6.0 Å. The polaron is bound by 773 meV, and its mass is 21000. With the band's anisotropy, the coupling is taken to add to the polaron's mass as α = 23.70 would in a round band. By direction and band, the masses run from about 2.3 to 50 or more, so one mass stands for them only roughly. The polaron's binding and mass are unsure, since so strongly coupled a carrier may well trap itself and hop, which a large polaron's model doesn't describe. None of these numbers for the holes counts as a value, since the crystal would distort.", "The remaining notes are on the crystal's structure and ground state.", "The crystal lies 7 meV per atom above another structure of this formula, one from OQMD in space group Cc."]}, "run_times": {"this_property": ["r²SCAN DFPT Γ-point phonons, permittivity and Born charges with their ground state (7 atoms, 4×4×4 k-mesh, further k-points of its own for the field's response): 27 s on 4 vCPUs (AMD EPYC).", "r²SCAN single point with band energies, 2 runs (7 atoms, 4×4×4 k-mesh): 8 s (bands at 35 k-points) and 10 s (bands at 56 k-points) on 4 vCPUs (AMD EPYC).", "Together these used 3.0 vCPU-minutes."]}}